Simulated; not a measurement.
{"material": "amorphous Si₈₂N₁₃C₅ at 2.309 g/cm³", "family": "covalent amorphous films", "design": {"base": "Si", "second": "C", "second_percent": 5, "third": "N", "third_percent": 13, "fourth": null, "fourth_percent": 0, "packing": 94}, "nominal_atomic_percent": {"C": 5.0, "N": 13.0, "Si": 82.0}, "method": "One cell of this glass, which learned potentials quenched from the melt and DFT then relaxed. One cell's values scatter about the glass's. Springs hindered gas molecules from forming while it was hot, and where there is Si they also hinder any O from bonding to C or H. The density is an input. So fast a quench leaves far more dangling bonds than a real film has, and the composition may really crystallise or unmix. VASP then calculated the cells in r²SCAN+rVV10 at one k-point, without spin. A cell counts as relaxed if no force is over 0.15 eV/Å. A learned potential proposes how the ions follow a strain or a field, and directions in which it slides are pinned. That can leave one cell's modulus a fifth too high. The moduli are Voigt's averages, an upper bound. Neighbours are counted within 0.4 Å of the sum of their covalent radii but not across four-membered rings, and their means are over the atoms other than hydrogen. The mean bond length averages each kind of bond's median, and leaves out bonds to hydrogen. The formation energy is from the elements' crystals and molecules, whose runs had their own cutoff and k-meshes, with no correction. The electrons' responses are plain r²SCAN's. The spectrum is of independent electrons on a finer mesh, with the empty bands raised by HSE06's shift. The index is at 633 nm, from ε∞ in a finite field, with that spectrum's dispersion. A defect's absorption can pull a cell's index below √ε∞.", "check_against_measurements": {"summary": "Against measurements on deposited films, at their measured densities, this method's mean error, and its root-mean-square error in a change, were: Young's modulus 15% high and 31% (9 cases, and 4 with no value); index 31% high and 76% (10 cases, and 7 with no value); dielectric constant κ 4% low and 23% (13 cases, and 1 with no value). Over amorphous materials of all sorts, they were 1% high and 2% for 50 bond lengths, and 1% high and 13% for 53 coordination numbers. The index did no better than predicting no change. No formation energy or thermal conductivity was compared.", "properties": {"Young's modulus": {"bar": "missed, with an error in a change of 31%, against a bar of 22% and 143% for predicting no change", "least_change_taken_as_resolved": "37%"}, "dielectric constant κ": {"bar": "missed, with an error in a change of 23%, against a bar of 15% and 40% for predicting no change", "least_change_taken_as_resolved": "27%"}, "mean bond length": {"bar": "missed, with an error in a change of 2.7% among films, against a bar of 2% and 22% for predicting no change", "least_change_taken_as_resolved": "4%"}, "mean coordination number": {"bar": "missed, with an error in a change of 13% (15% among films), against a bar of 10% and 69% for predicting no change", "least_change_taken_as_resolved": "17%"}}, "failed": {"refractive index": "an error in a change of 76%, against a bar of 3.5% and 18% for predicting no change"}}, "atoms_in_the_cell": {"C": 5, "N": 12, "Si": 80}, "density_g_per_cm3": 2.309, "youngs_modulus_gpa": 120.503, "mean_coordination": 3.814, "mean_bond_length_angstrom": 2.223, "formation_energy_ev_per_atom": 0.099, "pressure_gpa": -2.394, "bulk_modulus_gpa": 80.326, "shear_modulus_gpa": 48.202, "failures": [], "structure_from_the_learned_potential": {"cubic_cell_side_angstrom": 12.119, "positions_angstrom": {"C": [[3.865, 10.208, 5.515], [3.135, 0.824, 8.616], [3.737, 11.374, 4.705], [4.064, 11.975, 1.517], [3.769, 0.511, 5.339]], "N": [[3.436, 9.298, 3.066], [4.028, 6.944, 4.479], [10.391, 5.316, 12.017], [6.071, 8.731, 4.178], [1.602, 3.129, 7.484], [5.839, 7.386, 6.568], [3.826, 10.508, 6.882], [5.47, 4.763, 5.487], [4.67, 2.667, 7.239], [3.315, 3.036, 0.999], [11.94, 5.694, 2.199], [0.961, 1.319, 2.363]], "Si": [[4.679, 6.206, 5.929], [11.699, 11.396, 4.606], [8.52, 6.175, 4.755], [2.881, 11.513, 0.03], [8.276, 2.762, 0.614], [6.389, 2.842, 2.102], [3.055, 8.133, 1.842], [5.195, 6.486, 10.185], [11.584, 9.027, 0.469], [9.169, 9.286, 0.054], [3.45, 2.008, 4.259], [4.954, 3.113, 5.569], [4.316, 8.702, 4.44], [8.019, 0.976, 11.235], [3.143, 2.649, 8.115], [2.835, 4.66, 1.661], [10.461, 10.751, 9.109], [8.152, 1.289, 7.513], [6.384, 11.975, 8.141], [10.98, 7.812, 9.011], [8.574, 9.541, 6.349], [0.37, 5.623, 5.222], [7.73, 7.863, 1.189], [3.991, 4.4, 9.677], [1.133, 4.853, 7.34], [5.995, 1.14, 10.047], [3.185, 8.106, 8.457], [3.163, 5.875, 7.772], [3.219, 11.032, 2.975], [5.558, 7.995, 8.216], [1.174, 2.408, 3.699], [0.49, 7.381, 1.995], [11.949, 5.116, 11.176], [0.113, 7.783, 4.354], [11.887, 1.515, 5.314], [10.446, 5.053, 1.627], [7.951, 11.26, 2.795], [7.073, 7.981, 5.426], [7.207, 4.429, 5.489], [10.09, 2.724, 4.436], [0.487, 9.581, 5.774], [9.555, 4.208, 9.153], [4.244, 6.259, 2.79], [6.256, 5.226, 1.895], [3.709, 0.861, 10.444], [9.075, 9.021, 9.861], [7.801, 3.642, 7.686], [11.458, 5.534, 8.871], [5.472, 10.658, 1.028], [11.965, 1.528, 1.016], [6.875, 2.362, 4.392], [0.559, 8.627, 10.504], [7.804, 11.198, 0.464], [8.436, 6.045, 2.461], [8.609, 1.11, 5.247], [9.312, 11.094, 4.633], [11.08, 2.371, 9.394], [9.486, 0.721, 9.36], [3.013, 7.612, 10.718], [0.34, 1.867, 7.543], [0.377, 11.327, 0.421], [4.237, 1.793, 1.948], [0.396, 10.946, 10.182], [0.952, 11.707, 2.698], [10.287, 4.823, 5.566], [1.486, 12.068, 8.441], [0.955, 4.695, 3.132], [2.922, 2.925, 11.386], [4.208, 0.12, 7.144], [0.489, 2.846, 11.234], [3.729, 9.341, 12.071], [1.769, 6.135, 0.041], [10.773, 9.272, 7.216], [5.738, 3.097, 8.657], [7.261, 9.723, 8.375], [6.634, 9.397, 2.668], [8.829, 4.748, 11.379], [10.172, 2.72, 2.02], [6.842, 6.145, 11.886], [2.201, 9.995, 7.392]]}}, "structure_relaxed_by_dft": {"cubic_cell_side_angstrom": 12.119, "positions_angstrom": {"C": [[3.918, 10.227, 5.523], [3.144, 0.853, 8.625], [3.762, 11.395, 4.714], [4.02, 11.983, 1.529], [3.739, 0.533, 5.348]], "N": [[3.48, 9.317, 3.073], [4.076, 6.966, 4.475], [10.382, 5.319, 12.022], [6.135, 8.739, 4.153], [1.621, 3.165, 7.523], [5.863, 7.414, 6.558], [3.817, 10.517, 6.888], [5.488, 4.779, 5.485], [4.688, 2.699, 7.223], [3.271, 3.038, 0.995], [11.909, 5.725, 2.223], [0.949, 1.329, 2.386]], "Si": [[4.704, 6.225, 5.929], [11.663, 11.403, 4.632], [8.552, 6.194, 4.745], [2.823, 11.529, 0.046], [8.289, 2.746, 0.615], [6.362, 2.823, 2.07], [2.938, 8.133, 1.92], [5.196, 6.487, 10.165], [11.607, 9.026, 0.481], [9.162, 9.314, 0.215], [3.423, 2.049, 4.263], [4.934, 3.136, 5.552], [4.38, 8.727, 4.434], [8.02, 1.005, 11.19], [3.172, 2.671, 8.11], [2.789, 4.648, 1.687], [10.465, 10.773, 9.096], [8.169, 1.289, 7.45], [6.399, 11.997, 8.118], [10.984, 7.801, 9.053], [8.589, 9.565, 6.354], [0.389, 5.606, 5.25], [7.678, 7.759, 1.075], [3.984, 4.4, 9.691], [1.152, 4.883, 7.367], [5.99, 1.163, 10.024], [3.194, 8.144, 8.486], [3.186, 5.915, 7.78], [3.197, 11.044, 3.001], [5.566, 8.044, 8.195], [1.168, 2.416, 3.73], [0.485, 7.404, 2.01], [11.942, 5.107, 11.19], [0.128, 7.772, 4.388], [11.886, 1.512, 5.339], [10.416, 5.069, 1.631], [8.569, 10.586, 2.429], [7.122, 7.981, 5.421], [7.226, 4.444, 5.447], [10.101, 2.734, 4.453], [0.461, 9.59, 5.808], [9.567, 4.185, 9.153], [4.2, 6.257, 2.782], [6.217, 5.2, 1.888], [3.704, 0.86, 10.467], [9.089, 9.093, 9.948], [7.846, 3.646, 7.634], [11.455, 5.53, 8.886], [5.395, 10.627, 1.056], [11.958, 1.547, 1.04], [6.827, 2.393, 4.364], [0.563, 8.629, 10.501], [7.641, 11.268, 0.413], [8.389, 6.021, 2.458], [8.572, 1.138, 5.165], [9.29, 11.122, 4.593], [11.098, 2.359, 9.403], [9.49, 0.726, 9.311], [2.996, 7.592, 10.74], [0.351, 1.895, 7.55], [0.361, 11.344, 0.442], [4.196, 1.793, 1.957], [0.421, 10.942, 10.158], [0.928, 11.719, 2.722], [10.284, 4.834, 5.656], [1.485, 12.095, 8.442], [0.924, 4.684, 3.144], [2.886, 2.913, 11.381], [4.215, 0.148, 7.15], [0.473, 2.834, 11.234], [3.606, 9.325, 0.004], [1.75, 6.12, 0.064], [10.754, 9.268, 7.258], [5.748, 3.141, 8.643], [7.28, 9.772, 8.399], [6.648, 9.268, 2.569], [8.836, 4.704, 11.371], [10.177, 2.74, 2.044], [6.824, 6.027, 11.835], [2.182, 10.007, 7.41]]}}, "run_times": ["melt and quenches on learned NEPs in LAMMPS, and an anneal on PET-MAD-S 1.6, 6 runs (97 to 104 atoms): 3,921 to 4,773 s each on 4 vCPUs (AMD EPYC).", "r²SCAN+rVV10 relaxation in VASP, 6 runs (97 to 104 atoms): 535 to 1,389 s each on 16 vCPUs (AMD EPYC, Intel Xeon).", "r²SCAN response to a field in VASP, with no result: 76 s on 16 vCPUs (Intel Xeon).", "r²SCAN+rVV10 elastic constants in VASP, 6 runs (97 to 104 atoms): 713 to 1,786 s each on 16 vCPUs (AMD EPYC, Intel Xeon).", "HSE06 levels in VASP, 4 runs (97 to 104 atoms): 104 to 162 s each on 16 vCPUs (AMD EPYC, Intel Xeon).", "r²SCAN optical spectrum in VASP, 4 runs (97 to 104 atoms): 540 to 958 s each on 16 vCPUs (AMD EPYC).", "r²SCAN response to a field in VASP, 3 runs (97 to 103 atoms): 2,160 to 3,007 s each on 16 vCPUs (AMD EPYC).", "r²SCAN+rVV10 force constants in VASP, 3 runs (97 to 103 atoms): 914 to 1,218 s each on 16 vCPUs (AMD EPYC)."]}